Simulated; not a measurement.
{"formula": "LuPd", "space_group": "Pm-3m", "property": "relaxed structure and ground state", "method": {"name": "LAK", "program": "VASP 6.6.1", "in_general": "The crystal is relaxed with density functional theory in VASP, a plane-wave PAW code, using LAK, a meta-GGA functional, with spin. DFT starts from a learned potential's guess (PET-MAD or PET-OMat) where that lies near the starting structure, and from the starting structure too where the guess goes far. A few collinear magnetic orders are tried wherever a moment survives, and the relaxation keeps the starting symmetry unless such an order lowers it. All this is at 0 K, for perfectly ordered crystals, without zero-point energy, spin–orbit coupling, a Hubbard U or long-range dispersion forces. VASP gives the energies, forces and stresses, and our own optimiser moves the atoms and the cell, with the stress corrected for the finite cutoff."}, "structure": {"cell": {"a": 3.478}, "sites": [["Lu", "1a", 0, 0, 0], ["Pd", "1b", 0.5, 0.5, 0.5]], "relaxed_in": "LAK", "starting_structure": "a measured one from the Crystallography Open Database", "before_relaxation": {"space_group": "Pm-3m", "cell": {"a": 3.422}, "sites": [["Lu", "1a", 0, 0, 0], ["Pd", "1b", 0.5, 0.5, 0.5]]}}, "values": {"volume_Å3_per_atom": 21.03, "density_g_per_cm3": 11.11, "formation_energy_eV_per_atom": -0.813, "band_gap_eV": 0.0, "magnetic_order": "none"}, "measured": ["Measured at an unlisted temperature: a = 3.422 Å (Walter and Wohlleben, Physical Review B 35, 3576, 1987; COD 1523057). The relaxed volume is 5.0% larger."], "notes_on_the_results": {"notes": ["Relaxed LuPd: space group Pm-3m, 2 atoms in the primitive cell, 21.03 Å³ per atom, 11.11 g/cm³", "Neighbours: Lu has 8 Pd at 3.01 Å and 6 Lu at 3.48 Å. Pd has 8 Lu at 3.01 Å and 6 Pd at 3.48 Å.", "Formation energy: −0.813 eV per atom, from hcp Lu (space group P6_3/mmc, ferromagnetic in LAK, unlike the real metal) and fcc Pd (space group Fm-3m, ferromagnetic in LAK, unlike the real metal).", "Magnetism: no moments. No lower state came from starting with parallel spins.", "Band gap (LAK): none, so it is a metal. The density of states at the Fermi level, averaged over about 0.1 eV, is 0.55 per eV per atom."]}, "run_times": {"this_calculation": ["VASP, LAK single point, 3 runs (2 atoms, light settings): from 37 s (108 k-points, spin-polarised) to 85 s (11×11×11 k-mesh, spin-polarised) on 4 vCPUs (AMD EPYC), summing to 2.8 min.", "The learned potential PET-OMat, finite-difference Hessian to precondition DFT's relaxation, 2 runs (2 atoms): 7 to 8 s each on 4 vCPUs (AMD EPYC).", "VASP, LAK relaxation, 2 runs (2 atoms): 3.8 min (1,372 k-points, 4 steps) and 5.2 min (2,916 k-points, 3 steps) on 4 vCPUs (AMD EPYC).", "VASP, LAK single point with band energies (2 atoms, 11×11×11 k-mesh, bands at 118 k-points): 2.2 min on 4 vCPUs (AMD EPYC).", "Together these used 57 vCPU-minutes."]}}